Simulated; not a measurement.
{"formula": "Hf8C5", "space_group": "R-3m", "property": "Bader charges", "method": {"name": "r²SCAN, with Bader's analysis of the density", "program": "our DFT code", "known_error": "In our tests on over 100 crystals, our DFT code's and VASP's mean charges of an element differed by 0.01 e in the median, and by about 0.3 e at most, in perchlorates, where our DFT code's match a calculation with all the electrons."}, "notes": ["Sites are numbered by element in the order of the structure's list, and are given only where an element's atoms differ by 0.05 e or more.", "A Bader charge is not an oxidation state: in a salt it's usually smaller, and in an alloy it also counts how the atoms share the space.", "Our own script averages the atoms' charges, and gives any maximum of the density on a bond between two like atoms of a non-metal or metalloid to those atoms.", "Electrons between the atoms, as in an electride, count as an atom's unless the density has a maximum there.", "The values leave out spin–orbit coupling."], "structure": {"cell": {"a": 6.553, "c": 15.976}, "sites": [["Hf", "6c", 0, 0, 0.2444], ["Hf", "18h", 0.1629, 0.8371, 0.0869], ["C", "3a", 0, 0, 0], ["C", "3b", 0, 0, 0.5], ["C", "9d", 0.5, 0, 0.5]], "relaxed_in": "r²SCAN", "starting_structure": "a calculated one, made by putting other elements into a structure from the Materials Project or the Crystallography Open Database and relaxing it with the learned potential PET-OMat"}, "values": {"mean_charges_e": {"Hf": 1.43, "C": -2.28}, "charges_of_unlike_sites_e": {"Hf1": 1.08, "Hf2": 1.54}, "mean_basin_volumes_Å3": {"Hf": 15.8, "C": 14.3}}, "ground_state": {"method": "r²SCAN", "program": "our DFT code", "energy_above_hull_meV_per_atom": 26, "magnetic_order": "none"}, "run_times": {"this_property": ["Our DFT code, r²SCAN single point with Bader charges (13 atoms, 448 k-points): 45 s on 4 vCPUs (AMD EPYC)."]}}